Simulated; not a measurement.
{"formula": "Mg2ZnMoN4", "space_group": "I-42m", "property": "surface energy and band edges", "of": {"face": "(1 0 1)", "terminations": ["half a plane of Zn, with N at 0.63 Å beneath it as cut", "half a plane of Zn, with N at 0.64 Å beneath it as cut"]}, "method": {"name": "r²SCAN on a slab, with HSE06 for the band edges that are marked so", "program": "dft", "known_error": "In our tests on ten faces, ionisation energies were on average 0.4 eV off in HSE06 and 0.8 in r²SCAN, and up to 1.1 and 1.7 too low (MgO), and seven faces' affinities 0.3 and 0.4 eV off on average, and up to 0.9 and 1.2; the surface energy is untested."}, "notes": ["The cut leaves half of one plane on each side, and a face that ends in a whole plane can have very different values.", "The cut breaks 8.3 Mg–N (2.07 Å) and 8.3 Zn–N (2.06 Å) bonds per nm², for the two new faces together.", "The slab's two sides differ, so its energy and stress are their means, and any pair of numbers is in the order of the terminations.", "The slab is bare and stoichiometric. A learned potential (PET-OMat) chose its cut and starting positions, from which r²SCAN relaxed it, with its middle held. A reconstruction may have been missed.", "The remaining notes are on the crystal's structure and ground state.", "The gap in r²SCAN is typically 20 to 30% too narrow, by our tests."], "values": {"mean_surface_energy_J_per_m2": 1.53, "ionisation_energy_eV": [5.04, 5.05], "electron_affinity_eV": [3.08, 3.09], "ionisation_energy_hse06_eV": [5.45, 5.47], "electron_affinity_hse06_eV": [2.7, 2.72], "mean_tensile_surface_stress_averaged_over_directions_N_per_m": -1.6, "outer_atoms_move_out_from_slab_middle_A": [{"Zn": -0.54}, {"Zn": -0.56}]}, "structure": {"cell": {"a": 4.641, "c": 9.326}, "sites": [["Mg", "4d", 0, 0.5, 0.25], ["Zn", "2a", 0, 0, 0], ["Mo", "2b", 0, 0, 0.5], ["N", "8i", 0.2316, 0.2316, 0.3846]], "relaxed_in": "r²SCAN", "starting_structure": "a calculated one from the Alexandria database", "slab": {"atoms": 80, "thickness_A": 20.8, "surface_cell": {"a": 5.7, "b": 8.7, "gamma": 102.8}}}, "ground_state": {"method": "r²SCAN", "program": "dft", "energy_above_hull_meV_per_atom": 34, "magnetic_order": "none"}, "run_times": {"this_property": ["The learned potential PET-OMat, first guess at the structure, which DFT may not use (8 atoms): 11 s on 4 vCPUs (Intel Xeon).", "The learned potential PET-OMat, screening and relaxations of candidate slabs, 3 runs (at most 128 atoms): from 59 s (1 face) to 6.2 min (13 faces) on 16 vCPUs, summing to 8.7 min.", "r²SCAN single point, 8 runs (cell with vacuum): from 13 s (48 atoms, 6 k-points) to 2.3 min (80 atoms, 12 k-points) on 16 vCPUs (Intel Xeon), summing to 6.1 min.", "r²SCAN single point, 6 runs: from 13 s (8 atoms, 128 k-points) to 78 s (32 atoms, 16 k-points, cell with vacuum) on 4 vCPUs (Intel Xeon), summing to 3.3 min.", "r²SCAN relaxation in a fixed cell, 6 runs (cell with vacuum): from 14 s (32 atoms, 9 k-points, 5 steps) to 53 s (48 atoms, 9 k-points, 6 steps) on 16 vCPUs (Intel Xeon), summing to 2.8 min.", "r²SCAN single point with band energies, 3 runs (cell with vacuum): from 80 s (48 atoms, 16 k-points, bands at 38 k-points) to 2.6 min (80 atoms, 12 k-points, bands at 29 k-points) on 16 vCPUs (Intel Xeon), summing to 5.4 min.", "r²SCAN single point with band energies, 2 runs (8 atoms, bands at 1 k-point): 6 s (75 k-points) and 7 s (5×5×5 k-mesh) on 4 vCPUs (Intel Xeon).", "HSE06 single point with band energies (8 atoms, 5×5×5 k-mesh, bands at 3 k-points): 17 s on 16 vCPUs (Intel Xeon).", "HSE06 single point, 3 runs (cell with vacuum): from 60 s (48 atoms, 6 k-points) to 95 s (32 atoms, 9 k-points) on 16 vCPUs (Intel Xeon), summing to 3.7 min.", "Together these used 7.4 vCPU-hours.", "These runs were for 3 cuts of its faces together."]}}